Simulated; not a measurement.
{"material": "amorphous Ge₃₈Se₃₄S₂₈", "family": "infrared chalcogenide glasses", "design": {"base": "Se", "second": "Ge", "second_percent": 38, "third": "S", "third_percent": 28, "fourth": null, "fourth_percent": 0}, "nominal_atomic_percent": {"Ge": 38.0, "S": 28.0, "Se": 34.0}, "method": "One cell of this glass, which learned potentials quenched from the melt and DFT then relaxed. One cell's values scatter about the glass's. The melts were cooled under a load, which was chosen to bring six trial glasses near their measured densities. So fast a quench leaves more disorder than a real glass has, and the composition may really crystallise or unmix. VASP then calculated the cells in r²SCAN+rVV10 at one k-point, without spin. A cell counts as relaxed if no force is over 0.15 eV/Å. A learned potential proposes how the ions follow a strain or a field, and directions in which it slides are pinned. That can leave one cell's modulus a fifth too high. The moduli are Voigt's averages, an upper bound. Neighbours are counted within 0.4 Å of the sum of their covalent radii but not across four-membered rings, and their means are over the atoms. The mean bond length averages each kind of bond's median. The formation energy is from the elements' crystals and molecules, whose runs had their own cutoff and k-meshes, with no correction. The electrons' responses are plain r²SCAN's. The spectrum is of independent electrons on a finer mesh, with the empty bands raised by HSE06's shift. Tauc's line is fitted where α is 100,000 to 400,000 per cm. The index is at 1550 nm, from that spectrum alone. The index leaves out the defects' absorption, below the Tauc gap or under 0.25 eV in r²SCAN. A nearly gapless cell's index can be a fifth from the others'.", "check_against_measurements": {"summary": "Against measurements on chalcogenide films and glasses, this method's mean error, and its root-mean-square error in a change, were: density 3% low and 4% (32 cases, and 1 with no value); Young's modulus 14% low and 20% (32 cases); index 7% high and 11% (18 cases); dielectric constant κ 4% high and 24% (8 cases, and 2 with no value); Tauc gap 22% low and 29% (27 cases). Over amorphous materials of all sorts, they were 1% high and 2% for 50 bond lengths, and 1% high and 13% for 53 coordination numbers. Between like materials the Tauc gap did no better than predicting no change. There were too few cases to judge dielectric constant κ. No formation energy or thermal conductivity was compared.", "properties": {"density": {"bar": "met", "least_change_taken_as_resolved": "10%"}, "Young's modulus": {"bar": "missed, with an error in a change of 20%, against a bar of 13% and 44% for predicting no change", "least_change_taken_as_resolved": "22%"}, "refractive index": {"bar": "missed, with an error in a change of 11%, against a bar of 3.5% and 22% for predicting no change", "least_change_taken_as_resolved": "13%"}, "mean bond length": {"bar": "missed, with an error in a change of 2.7% among films, against a bar of 2% and 22% for predicting no change", "least_change_taken_as_resolved": "4%"}, "mean coordination number": {"bar": "missed, with an error in a change of 13% (15% among films), against a bar of 10% and 69% for predicting no change", "least_change_taken_as_resolved": "17%"}}, "failed": {"Tauc gap, between like materials": "an error in a change of 29%, against a bar of 9% and 24% for predicting no change"}}, "atoms_in_the_cell": {"Ge": 38, "S": 28, "Se": 34}, "density_g_per_cm3": 3.698, "youngs_modulus_gpa": 17.684, "mean_coordination": 2.64, "mean_bond_length_angstrom": 2.324, "formation_energy_ev_per_atom": -0.228, "static_dielectric_constant": 9.151, "refractive_index": 2.412, "tauc_gap_ev": 1.824, "bulk_modulus_gpa": 13.584, "shear_modulus_gpa": 6.891, "electronic_dielectric_constant": 5.684, "hse06_gap_between_levels_at_gamma_ev": 2.122, "failures": [], "structure_from_the_learned_potential": {"cubic_cell_side_angstrom": 14.171, "positions_angstrom": {"Ge": [[2.622, 11.63, 10.361], [4.357, 10.867, 13.252], [7.613, 11.732, 7.098], [3.75, 0.098, 8.636], [11.767, 12.972, 3.716], [13.556, 11.854, 11.149], [3.768, 3.068, 3.192], [11.76, 1.627, 6.176], [3.348, 8.217, 14.149], [0.112, 7.736, 2.858], [4.971, 5.745, 11.695], [0.653, 9.865, 7.839], [13.177, 3.825, 13.311], [5.01, 6.005, 7.995], [4.642, 11.479, 5.093], [6.487, 4.364, 4.588], [0.439, 0.487, 4.509], [14.057, 7.003, 5.956], [3.005, 6.904, 5.078], [1.161, 1.722, 1.118], [8.115, 10.178, 4.378], [7.541, 4.926, 13.026], [10.368, 11.859, 12.059], [0.957, 5.095, 1.576], [8.721, 0.546, 11.615], [3.565, 13.746, 2.82], [12.806, 8.734, 14.161], [6.707, 0.701, 8.564], [9.226, 3.807, 5.662], [5.665, 8.852, 7.114], [10.55, 4.76, 11.219], [11.439, 12.064, 8.391], [9.454, 3.482, 8.105], [10.501, 5.883, 0.326], [7.277, 12.942, 13.858], [10.118, 11.856, 1.42], [11.6, 8.289, 7.692], [0.607, 0.78, 10.322]], "S": [[10.661, 6.648, 12.373], [4.199, 11.629, 2.838], [10.044, 5.392, 9.139], [5.177, 0.555, 6.952], [13.966, 9.682, 1.753], [9.014, 3.438, 12.155], [7.889, 11.762, 1.478], [2.889, 12.226, 8.244], [8.062, 0.801, 13.855], [0.001, 1.812, 13.4], [3.667, 7.846, 7.654], [5.938, 10.777, 8.211], [13.895, 12.591, 4.142], [12.58, 10.412, 7.104], [9.021, 10.114, 6.584], [13.93, 1.356, 6.444], [2.167, 1.589, 8.771], [1.081, 8.656, 4.952], [4.508, 10.649, 11.038], [8.429, 13.441, 8.315], [5.481, 4.088, 13.128], [2.695, 3.366, 0.983], [12.489, 3.679, 11.178], [1.894, 13.334, 11.587], [0.322, 5.579, 13.55], [5.494, 4.638, 2.669], [10.795, 10.571, 13.882], [8.273, 5.684, 4.903]], "Se": [[10.561, 13.848, 5.546], [11.371, 7.585, 1.652], [3.053, 7.057, 12.09], [7.598, 2.271, 4.884], [5.556, 9.109, 0.143], [1.863, 13.662, 1.146], [1.25, 5.174, 5.494], [10.835, 10.801, 3.41], [7.119, 6.724, 11.547], [4.938, 13.093, 13.809], [11.387, 3.503, 4.781], [7.984, 11.967, 11.758], [7.05, 7.188, 8.064], [11.236, 13.931, 1.606], [5.333, 0.214, 10.416], [11.147, 1.871, 8.453], [14.044, 7.451, 8.295], [11.472, 3.748, 0.752], [2.7, 0.209, 4.979], [5.212, 1.171, 2.415], [4.632, 4.545, 6.158], [7.34, 2.951, 9.0], [13.73, 12.99, 8.946], [0.911, 9.945, 10.437], [11.14, 14.041, 12.078], [2.656, 6.96, 1.9], [7.074, 12.465, 4.904], [13.883, 2.129, 2.962], [4.192, 4.649, 9.723], [2.182, 10.296, 13.989], [5.609, 9.076, 4.784], [8.255, 5.542, 1.003], [11.808, 7.201, 5.401], [11.326, 10.429, 10.448]]}}, "structure_relaxed_by_dft": {"cubic_cell_side_angstrom": 14.175, "positions_angstrom": {"Ge": [[2.635, 11.61, 10.358], [4.368, 10.902, 13.252], [7.658, 11.71, 7.078], [3.79, 0.021, 8.576], [11.747, 13.009, 3.693], [13.629, 11.915, 11.239], [3.742, 3.063, 3.211], [11.763, 1.636, 6.179], [3.347, 8.257, 14.158], [0.093, 7.753, 2.866], [4.983, 5.76, 11.699], [0.645, 9.904, 7.859], [13.168, 3.806, 13.321], [4.972, 5.973, 8.006], [4.693, 11.51, 5.113], [6.451, 4.362, 4.632], [0.423, 0.5, 4.522], [14.058, 7.044, 5.98], [2.975, 6.889, 5.058], [1.152, 1.713, 1.123], [8.181, 10.073, 4.387], [7.542, 4.923, 13.044], [10.355, 11.845, 12.056], [0.977, 5.085, 1.572], [8.721, 0.555, 11.568], [3.56, 13.748, 2.839], [12.831, 8.754, 14.165], [6.747, 0.666, 8.517], [9.224, 3.826, 5.661], [5.623, 8.851, 7.124], [10.547, 4.759, 11.218], [11.438, 12.102, 8.469], [9.439, 3.491, 8.094], [10.499, 5.88, 0.323], [7.262, 12.989, 13.832], [10.081, 11.849, 1.391], [11.589, 8.328, 7.72], [0.664, 0.805, 10.259]], "S": [[10.662, 6.655, 12.375], [4.19, 11.628, 2.86], [10.038, 5.401, 9.14], [5.237, 0.433, 6.886], [13.949, 9.712, 1.772], [9.023, 3.435, 12.173], [7.845, 11.782, 1.441], [2.903, 12.159, 8.219], [8.069, 0.833, 13.826], [14.15, 1.78, 13.409], [3.623, 7.817, 7.641], [5.952, 10.792, 8.197], [13.868, 12.605, 4.168], [12.575, 10.464, 7.145], [9.042, 10.046, 6.613], [13.933, 1.375, 6.465], [2.237, 1.546, 8.675], [1.15, 8.66, 4.961], [4.546, 10.663, 11.035], [8.49, 13.423, 8.298], [5.48, 4.091, 13.133], [2.707, 3.331, 0.96], [12.475, 3.65, 11.182], [1.935, 13.342, 11.574], [0.324, 5.556, 13.532], [5.445, 4.679, 2.719], [10.708, 10.523, 13.863], [8.226, 5.709, 4.958]], "Se": [[10.524, 13.9, 5.505], [11.39, 7.593, 1.63], [3.081, 7.097, 12.089], [7.612, 2.276, 4.865], [5.554, 9.147, 0.181], [1.844, 13.653, 1.172], [1.213, 5.182, 5.523], [10.791, 10.833, 3.415], [7.146, 6.729, 11.563], [4.926, 13.133, 13.818], [11.411, 3.55, 4.83], [7.974, 12.017, 11.719], [7.001, 7.186, 8.088], [11.264, 13.896, 1.529], [5.352, 0.192, 10.371], [11.097, 1.838, 8.451], [14.036, 7.474, 8.32], [11.456, 3.743, 0.758], [2.691, 0.246, 4.985], [5.212, 1.175, 2.451], [4.617, 4.428, 6.232], [7.338, 2.919, 9.01], [13.774, 12.989, 8.98], [0.907, 9.937, 10.474], [11.154, 14.018, 12.047], [2.678, 6.969, 1.883], [7.196, 12.409, 4.858], [13.881, 2.153, 2.971], [4.161, 4.647, 9.755], [2.186, 10.348, 13.99], [5.582, 9.077, 4.789], [8.254, 5.552, 1.019], [11.816, 7.31, 5.4], [11.365, 10.428, 10.468]]}}, "run_times": ["melt and quench on a learned NEP in LAMMPS, and an anneal on PET-MAD-S 1.6, 6 runs (100 atoms): 1,368 to 1,488 s each on 4 vCPUs (AMD EPYC).", "r²SCAN+rVV10 relaxation in VASP, 6 runs (100 atoms): 388 to 2,645 s each on 16 vCPUs (AMD EPYC, Intel Xeon).", "r²SCAN response to a field in VASP, 4 runs (100 atoms): 1,092 to 2,099 s each on 16 vCPUs (AMD EPYC, Intel Xeon).", "r²SCAN+rVV10 force constants in VASP, 4 runs (100 atoms): 456 to 699 s each on 16 vCPUs (AMD EPYC, Intel Xeon).", "r²SCAN+rVV10 elastic constants in VASP, 6 runs (100 atoms): 673 to 1,601 s each on 16 vCPUs (AMD EPYC, Intel Xeon).", "HSE06 levels in VASP, 4 runs (100 atoms): 160 to 246 s each on 16 vCPUs (AMD EPYC, Intel Xeon).", "r²SCAN optical spectrum in VASP, 4 runs (100 atoms): 469 to 802 s each on 16 vCPUs (AMD EPYC, Intel Xeon)."]}